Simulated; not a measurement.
{"formula": "SiC", "space_group": "P6_3mc", "property": "point defect", "of": {"defect": "interstitial Si"}, "method": {"name": "r²SCAN supercell at one k-point, searched from several starting structures in PBEsol, corrected for its size, and set against HSE06's band edges, with the energies of the states that are stable or nearly so from a larger supercell of 184 atoms", "program": "VASP 6.6.1, with our DFT code for the band edges and the permittivity, and pydefect 0.10.1 for the correction", "known_error": "This sort of defect wasn't checked systematically, but donors' levels deeper than 0.1 eV were 0.4 eV from measured ones on average, and anion vacancies' 0.6 eV; formation energies were 0.5 eV off for Schottky and Frenkel pairs, nearly all in halides, and a like calculation of neutral oxygen vacancies was 0.8 eV off; those tests had no larger supercell."}, "notes": ["Charges from +4 to 0 were calculated, in a supercell of 96 atoms whose images lie 10.1 Å apart. There, at one mean-value k-point, away from Γ, VASP relaxed 32 defect structures with PBEsol, and then, with r²SCAN, the best at each charge that the defect held. A relaxation stops, often at its first step in the second functional, once it is predicted to gain under 4 meV more in the first or 8 meV in the second, and that gain is counted. One that runs out of steps may have up to 50 meV left. The size correction (after Kumagai and Oba) uses a static permittivity of 9.8 to 10.4 by axis.", "The remaining notes are on the crystal's structure and ground state.", "A crystal with this formula and space group has been made, but this one began from another, predicted structure, and needn't have the same arrangement of atoms.", "The gap in r²SCAN is typically 20 to 30% too narrow, by our tests."], "caution": "Some of these results are doubtful; see the notes after them.", "structure": {"cell": {"a": 3.078, "c": 10.076}, "sites": [["Si", "2a", 0, 0, 0], ["Si", "2b", "1/3", "2/3", 0.2501], ["C", "2a", 0, 0, 0.1874], ["C", "2b", "1/3", "2/3", 0.4381]], "relaxed_in": "r²SCAN", "starting_structure": "a calculated one from the Alexandria database"}, "values": {"host_band_gap_eV": 3.14, "stable_charges": [4, 2, 0], "further_charges_may_be_stable": true, "transition_levels": [{"charges": "+4/+2", "above_valence_band_eV": 1.23, "below_conduction_band_eV": 1.91}, {"charges": "+2/0", "above_valence_band_eV": 2.52, "below_conduction_band_eV": 0.62}], "formation_energy_with_fermi_level_at_valence_band_top_eV": {"+4": 2.47, "+3": 3.96, "+2": 4.93, "+1": 7.73, "0": 9.98}, "formation_energy_with_fermi_level_in_mid_gap_eV": 8.07, "growth_for_these_energies": {"favours_the_defect": "most", "chemical_potentials_from_elements_at_0_K_eV": {"Si": 0.0}, "in_equilibrium_with": ["elemental Si"]}, "opposite_growth": {"chemical_potentials_from_elements_at_0_K_eV": {"Si": -0.6}, "in_equilibrium_with": ["elemental C"], "adds_to_formation_energy_eV": 0.6}, "capture_of_a_carrier": {"charge_before": 4, "captures": "electron", "zero_phonon_line_eV": 1.66, "relaxation_energy_eV": 0.41, "mean_phonon_energy_meV": null, "huang_rhys_factor": null, "classical_barrier_to_nonradiative_capture_eV": null, "emission_peak_if_radiative_eV": 1.25, "emission_width_at_300_K_eV": 0.36}}, "ground_state": {"method": "r²SCAN", "program": "our DFT code", "energy_above_hull_meV_per_atom": 0, "magnetic_order": "none"}, "notes_on_the_results": {"notes": ["Aligned by the mean electrostatic potential, HSE06's valence-band top lies 0.49 eV below r²SCAN's, and its conduction-band bottom 0.04 eV above r²SCAN's, whose gap is 2.61 eV with the supercell's settings. Unless it is said below, a deep level stays put while those edges move, so its depth changes by that edge's shift.", "With r²SCAN, VASP also relaxed the states that are stable or nearly so in a larger supercell, of 184 atoms whose images lie 13.0 Å apart, and corrected them likewise. That changed their energies by −0.21 eV at +4, −0.14 eV at +3, −0.11 eV at +2, +0.12 eV at +1 and −0.01 eV at 0. The results include those changes, while the structures, the relaxation that follows a capture and any other state's energy are the first cell's. Counting from the valence-band top, the first cell alone gave (+4/+2) at 1.18 eV; (+2/0) at 2.47 eV. A still larger cell might move the formation energy by up to as much again, either way.", "The level (+4/+2) takes more than one electron at once (negative U), and there the charge +3 lies 0.26 eV higher. The level (+2/0) takes more than one electron at once (negative U), and there the charge +1 lies 0.28 eV higher.", "At a charge of +2, it has 3 C at 1.86 Å. At a charge of +4, it has 4 C at 1.83 Å. At a charge of 0, it has 3 C at 1.78 to 1.99 Å and 1 Si at 2.09 Å, and one Si atom has moved 1.1 Å away from it.", "At a charge of +4 the defect can capture an electron from the conduction-band bottom, which frees 1.66 eV. The atoms then rearrange, by 14.1 amu^½ Å in mass-weighted distance, and give 0.41 eV to phonons, so the emission peaks at 1.25 eV. Of that relaxation, 0.11 eV is the correction for the cell's size, mostly for the ions' polarisation beyond it. The motion and its forces are only those within the cell. An atom moves by 1.5 Å or more, so that distance is too long if a like site lies nearer. By the forces that set off that motion, the phonons' mean energy is 29 meV, and so the Huang–Rhys factor is 14. That makes the band 0.26 eV wide at half its height in the cold, and 0.36 eV at 300 K. The two states' parabolas cross 0.96 eV up, which is the classical barrier to capture without light. Any error in HSE06's gap passes into these energies. This capture is at the level (+4/+3), 1.48 eV above the valence-band top and 1.66 eV below the conduction-band bottom. That isn't among the levels above, since the state at a charge of +3 misses being stable by 0.26 eV where it comes nearest. In that state, with one unpaired electron and 44% of the atoms' spin on one Si, it has 3 C at 1.84 Å. One pair of parabolas doesn't describe so long a move, so the phonons' energy, the Huang–Rhys factor and the barrier can't be trusted. In our tests in GaN, this method's emission peaks were 0.15 to 0.9 eV too low.", "No run was made at a negative charge, since the search stops where PBEsol shows no level of the defect's own for more electrons, so such a state isn't ruled out.", "The size correction reaches 3.9 eV in the first supercell, so the energy at a charge of +4 and +3 is less sure. Each charge's spin was chosen in PBEsol, at a k-point that splits degenerate levels, so a higher one may be the true one. Only its likeliest places were calculated, so a lower one may have been missed. Only the nearest neighbours are listed, so longer bonds may be left out. HSE06 often makes so wide a gap too narrow, by a few tenths of an eV or, in the widest, by over 2 eV, so levels may lie further from one edge or both than is given, and one just inside the true gap may be missed. The edges' error also passes into the formation energies of charged states, and of those with a shallow or localised carrier.", "The remaining notes are on the crystal's structure and ground state.", "Another structure of this formula is level with the crystal within the error of its estimate. The estimate rests on a stored DFT result in VASP's r²SCAN, shifted by a fit to the scale of our DFT code's r²SCAN. Only the shift depends on a structure that a learned potential relaxed."]}, "run_times": {"this_property": ["Our DFT code, r²SCAN single point (8 atoms, 192 k-points): 10 s on 4 vCPUs (Intel Xeon).", "Our DFT code, HSE06 single point with band energies (8 atoms, 192 k-points, bands at 2 k-points): 10 s on 16 vCPUs (Intel Xeon).", "Our DFT code, r²SCAN single point with band energies (8 atoms, 300 k-points, bands at 4 k-points): 7 s on 4 vCPUs (Intel Xeon).", "Our DFT code, r²SCAN DFPT Γ-point phonons, permittivity and Born charges with their ground state (8 atoms, 192 k-points, 192-point k-mesh for the density and further k-points of its own for the field's response): 13 s on 16 vCPUs (Intel Xeon).", "pydefect, finite-size charge corrections, 33 runs: 2 to 3 s each on 4 vCPUs, summing to 76 s.", "Its runs, timed or not, include those on the perfect crystal, and any on an element, but not those behind its hull of competing phases."]}}